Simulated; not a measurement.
{"film": "amorphous In–Ga–Zn oxide (In:Ga:Zn = 1:2:1)", "defect": "an oxygen vacancy", "method": "Plane-wave PAW DFT in VASP 6.6.1, with the potentials In_d, Ga_d_GW, Zn, O and H, at 450 eV, in a periodic amorphous cell of about 72 metal atoms, made self-consistent at the one k-point (¼, ¼, ¼). Each run begins with a rough one in PBEsol, which in a charged cell gives a BRMIX warning, as it starts from neutral atoms. Every run is a single point at a structure that r²SCAN relaxed in our DFT code, in a cell that a learned potential had quenched. A defect's structure is a minimum from a search about one site. It needn't be the lowest there, nor its charge the stable one. The cell has one defect for about 100 O, and a uniform background cancels any charge. Its O are matched to the perfect film's by the least movement, which also names any vacant site, and a distance from the defect is from the nearest of that site and its H. r²SCAN and LAK are meta-GGAs, and HSE06 is a screened hybrid. A hyperfine coupling, as ESR or ENDOR sees it, is between the cell's one unpaired electron and a nucleus, with the atoms at rest, scalar relativity and no spin–orbit coupling. It has an isotropic (Fermi contact) part and a dipolar one, and its principal values include both. The core's polarisation is included for O, and left out for the metals. The nuclear g-factors are 5.586 for ¹H, −0.758 for ¹⁷O, 1.231 for ¹¹⁵In, 1.344 for ⁶⁹Ga and 0.350 for ⁶⁷Zn, from PySCF's table. An atom's spin is that within its own sphere, so the atoms' spins add up to less than one, and H's small sphere holds only about 37% of a neutral H atom's. The spread is the share of the atoms over which the spin lies, by the participation ratio of their spins' sizes. The pattern's standard deviation is that in field of all the ESR lines together, resolved splittings included, from the couplings of all the cell's In, Ga and H, taken as those isotopes, over all directions, at a g of 2 and in a much greater field. It isn't one line's width, and where one nucleus gives most of it, ESR may see separate lines. In, Ga and Zn count as bonded to O within 2.65, 2.35 and 2.5 Å, and to H within 2.45, 2.2 and 2.25, and H to O within 1.3.", "film's_making": "The film is modelled by 8 cubic, periodic and stoichiometric cells of 171 atoms, with no surface and no hydrogen of their own. A learned potential cooled each from a melt, at 10 K/ps from 1,900 to 700 K, at no pressure. r²SCAN relaxed the cells to zero pressure, though a cube keeps a shear stress of about 1 GPa, and aged them: it put a vacancy (neutral, and +2) or a proton at each O, or a hydride beside each metal atom, relaxed, undid that and relaxed again, and kept any form that was over 0.04 eV lower with no O–O or metal–metal bond. A wider search can still find lower ones. A sputtered or ALD film isn't made so, and its structure may differ.", "known_errors": "Such a form is almost never the stable one, and many sites have none. Of about 2,100, 99% lay over the mean of the two neighbouring charges in HSE06, and a neutral H atom by 1.7 to 3.2 eV. In eight small radicals in r²SCAN, each element's largest principal values were on average within 3% of those of PySCF with all electrons. In another, whose spin lies in a p orbital of O, r²SCAN's isotropic part there was 50% too large, and HSE06's 4%. At a Zn with spin in its d shell, the core's term that is left out can exceed the isotropic coupling. In six defects' cells in r²SCAN, four k-points moved the largest isotropic coupling by at most 3%, though in three the gap closed, so a larger cell, which wasn't tried, might not hold the electron so. LAK's and HSE06's values are at r²SCAN's structure, and would differ at their own. No second code has repeated a film.", "lab_check": "Against the largest principal values at ten nuclei, of interstitial Zn in ZnSe, H in CaF₂, muonium in MgO and the radicals ZnH, GaO and InO, HSE06's median miss was 5%, with eight within 30%, which passes our bars of 15% and three quarters. r²SCAN's was 5%, and LAK's 6%. But the only Ga and In among them, in GaO and InO, were 46 and 68% too small in HSE06, 30 and 44% in r²SCAN, and 10 and 12% in LAK. We found no measured coupling of a vacancy, or in a film.", "series": "Hyperfine couplings: oxygen vacancies in amorphous In–Ga–Zn oxide (In:Ga:Zn = 1:2:1)", "cell": {"name": "cell 3, site 118", "atoms_with_no_defect": "In18 Ga36 Zn18 O99", "side_Å": 12.83, "film's_density_g/cm³": 5.66}, "charge": "+1", "metals_about_the_vacant_site_in_the_perfect_film": "InGaZn", "atoms_within_4_Å_of_the_defect_or_described_below,_by_their_numbers_in_this_cell,_xyz_in_Å": "the vacant site: 0.00 0.00 0.00; Ga 49: 0.99 0.06 -1.61; In 13: 0.86 1.88 0.50; Zn 62: -1.80 -0.42 1.09; O 97: 2.24 1.27 -1.05; O 96: 0.35 0.93 2.61; O 105: -0.62 -1.76 2.10; O 87: -2.62 1.00 -0.42; O 86: -0.35 2.54 -1.29; O 110: 1.83 -1.54 -1.66; O 160: 0.15 0.30 -3.19; Zn 69: 0.57 -3.09 1.26; Ga 32: 0.36 -0.77 3.36; O 164: -3.06 -1.64 0.30; O 127: 3.34 -0.31 1.05; Ga 52: -2.15 2.34 -1.59; O 159: -2.70 0.74 2.34; O 165: -0.17 3.45 1.34; Zn 54: -3.50 -0.55 -1.25; O 84: 2.45 -2.80 0.74; O 140: -0.39 -3.82 -0.39; O 130: 2.56 2.51 1.62; Ga 44: -1.04 -0.95 -3.74; In 8: 3.44 2.76 -2.14", "about_this_form": ["A wider search in r²SCAN has since found a lower form at this site and charge."], "electrons": "one more than O²⁻, OH⁻, H⁻ and H₂ need", "spin's_spread": {"r²SCAN": 0.056, "LAK": 0.056, "HSE06": 0.05}, "atom_with_the_most_spin_in_its_sphere": {"r²SCAN": "Ga 49", "LAK": "Ga 49", "HSE06": "Ga 49"}, "nuclei,_which_are_any_H_and_the_atoms_with_the_most_spin_or_contact_density": [{"nucleus": "⁶⁹Ga of atom 49", "neighbours": "O at 1.80, 1.81 and 1.83 Å; nearest metal In at 2.79 Å", "from_the_defect_Å": 1.89, "in_the_perfect_film": "O at 1.82, 1.82, 1.84 and 1.86 Å; nearest metal In at 2.80 Å", "moved_from_there_Å": 0.1, "spin_in_s,_p_and_d": {"r²SCAN": "0.045 0.066 0.013", "LAK": "0.045 0.065 0.012", "HSE06": "0.045 0.067 0.014"}, "isotropic_coupling_MHz": {"r²SCAN": 855, "LAK": 862, "HSE06": 844}, "principal_values_MHz": {"r²SCAN": [806, 808, 951], "LAK": [808, 811, 966], "HSE06": [794, 796, 941]}}, {"nucleus": "¹⁷O of atom 97", "neighbours_(and_how_many_O_each_metal_has)": "Ga at 1.83 Å (3 O), In at 2.16 Å (5 O), In at 2.21 Å (6 O)", "from_the_defect_Å": 2.78, "in_the_perfect_film": "Ga at 1.86 Å (4 O), In at 2.16 Å (6 O), In at 2.17 Å (6 O)", "moved_from_there_Å": 0.05, "spin_in_s,_p_and_d": {"r²SCAN": "0.007 0.093 0.000", "LAK": "0.008 0.094 0.000", "HSE06": "0.008 0.096 0.000"}, "isotropic_coupling_MHz": {"r²SCAN": -67, "LAK": -69, "HSE06": -68}, "principal_values_MHz": {"r²SCAN": [-48, -49, -104], "LAK": [-52, -52, -104], "HSE06": [-48, -48, -107]}}, {"nucleus": "¹¹⁵In of atom 13", "neighbours": "O at 2.05, 2.13, 2.16, 2.26 and 2.37 Å; nearest metal Ga at 2.79 Å", "from_the_defect_Å": 2.13, "in_the_perfect_film": "O at 2.06, 2.10, 2.14, 2.17, 2.29 and 2.47 Å; nearest metal Ga at 2.80 Å", "moved_from_there_Å": 0.03, "spin_in_s,_p_and_d": {"r²SCAN": "0.040 0.037 0.008", "LAK": "0.040 0.040 0.007", "HSE06": "0.047 0.039 0.008"}, "isotropic_coupling_MHz": {"r²SCAN": 1224, "LAK": 1129, "HSE06": 1319}, "principal_values_MHz": {"r²SCAN": [1179, 1180, 1314], "LAK": [1081, 1083, 1224], "HSE06": [1268, 1271, 1417]}}, {"nucleus": "¹⁷O of atom 110", "neighbours_(and_how_many_O_each_metal_has)": "Ga at 1.81 Å (3 O), In at 2.09 Å (6 O), In at 2.09 Å (5 O)", "from_the_defect_Å": 2.91, "in_the_perfect_film": "Ga at 1.82 Å (4 O), In at 2.07 Å (6 O), In at 2.08 Å (5 O)", "moved_from_there_Å": 0.16, "spin_in_s,_p_and_d": {"r²SCAN": "0.003 0.036 0.000", "LAK": "0.003 0.041 0.000", "HSE06": "0.003 0.033 0.000"}, "isotropic_coupling_MHz": {"r²SCAN": -29.8, "LAK": -30.8, "HSE06": -28.4}, "principal_values_MHz": {"r²SCAN": [-22.3, -22.5, -44.7], "LAK": [-22.8, -23.1, -46.5], "HSE06": [-21.3, -21.5, -42.3]}}, {"nucleus": "⁶⁷Zn of atom 62", "neighbours": "O at 1.92, 1.94, 2.05 and 2.23 Å; nearest metal Zn at 2.90 Å", "from_the_defect_Å": 2.14, "in_the_perfect_film": "O at 1.92, 1.96, 2.00, 2.17 and 2.37 Å; nearest metal Zn at 2.90 Å", "moved_from_there_Å": 0.22, "spin_in_s,_p_and_d": {"r²SCAN": "0.006 0.007 0.005", "LAK": "0.005 0.006 0.006", "HSE06": "0.006 0.007 0.004"}, "isotropic_coupling_MHz": {"r²SCAN": 27.3, "LAK": 20.8, "HSE06": 27.0}, "principal_values_MHz": {"r²SCAN": [25.1, 26.0, 31.0], "LAK": [18.3, 19.3, 24.8], "HSE06": [24.9, 25.6, 30.6]}}, {"nucleus": "¹¹⁵In of atom 8", "neighbours": "O at 2.08, 2.15, 2.17, 2.19, 2.21 and 2.28 Å; nearest metal Ga at 3.00 Å", "from_the_defect_Å": 4.9, "in_the_perfect_film": "O at 2.10, 2.14, 2.16, 2.19, 2.20 and 2.29 Å; nearest metal Ga at 3.00 Å", "moved_from_there_Å": 0.06, "spin_in_s,_p_and_d": {"r²SCAN": "0.004 0.003 0.002", "LAK": "0.003 0.003 0.002", "HSE06": "0.004 0.003 0.002"}, "isotropic_coupling_MHz": {"r²SCAN": 111, "LAK": 96, "HSE06": 102}, "principal_values_MHz": {"r²SCAN": [106, 107, 121], "LAK": [90, 91, 106], "HSE06": [96, 97, 112]}}], "ESR_pattern's_standard_deviation_mT": {"whole": {"r²SCAN": 131.0, "LAK": 121.6, "HSE06": 140.1}, "without_the_nucleus_that_adds_most": {"r²SCAN": 36.5, "LAK": 36.1, "HSE06": 35.6}}, "run_times": ["r²SCAN single point with spin, and hyperfine couplings, in VASP (170 atoms): 2,781 s on 16 vCPUs (AMD EPYC).", "LAK single point with spin, and hyperfine couplings, in VASP (170 atoms): 1,996 s on 16 vCPUs (AMD EPYC).", "HSE06 single point with spin, and hyperfine couplings, in VASP (170 atoms): 3,832 s on 32 vCPUs (AMD EPYC)."]}